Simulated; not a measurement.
{"formula": "SrCaSn2As2", "space_group": "P4mm", "property": "band gap", "method": {"name": "HSE06, without phonons or spin–orbit coupling, but for the values that name the coupling", "program": "dft", "known_error": "In our tests HSE06 closed several narrow gaps, of up to 0.3 eV, and an optical one of 0.75 eV. A zero can also be false where the real crystal has a lower symmetry."}, "values": {"band_gap_eV": 0.0, "band_gap_with_spin_orbit_eV": 0.0}, "structure": {"cell": {"a": 4.335, "c": 9.024}, "sites": [["Sr", "1a", 0, 0, 0], ["Ca", "1b", 0.5, 0.5, 0.3335], ["Sn", "1a", 0, 0, 0.6234], ["Sn", "1b", 0.5, 0.5, 0.7171], ["As", "1a", 0, 0, 0.3416], ["As", "1b", 0.5, 0.5, 0.0015]], "relaxed_in": "r²SCAN+rVV10", "starting_structure": "a calculated one from the Open Quantum Materials Database"}, "ground_state": {"method": "r²SCAN+rVV10", "program": "dft", "energy_above_hull_meV_per_atom": 13, "band_gap_eV": 0.0, "band_gap_with_spin_orbit_eV": 0.0, "magnetic_order": "none"}, "notes_on_the_results": {"notes": ["When HSE06 is made self-consistent with spin–orbit coupling, there is still no gap."]}, "run_times": {"this_property": ["HSE06 single point with band energies (6 atoms, 108 k-points, bands at 6 k-points): 13 s on 16 vCPUs (AMD EPYC).", "r²SCAN+SOC single point with band energies (6 atoms, 192 k-points, with a search for the band edges over many further k-points): 22 s on 16 vCPUs (AMD EPYC).", "HSE06+SOC single point with band energies (6 atoms, 108 k-points, bands at 3 k-points): 2.8 min on 16 vCPUs (AMD EPYC).", "r²SCAN single point, 2 runs (6 atoms): 8 s (64 k-points) and 18 s (512 k-points) on 4 vCPUs (AMD EPYC).", "r²SCAN single point with band energies (6 atoms, 294 k-points, bands at 144 k-points): 20 s on 4 vCPUs (AMD EPYC).", "Together these used 57 vCPU-minutes."]}}